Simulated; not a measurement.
{"formula": "Ba5Cr5O14", "space_group": "P-3m1", "property": "surface energy and work function", "of": {"face": "(0 0 0 1)", "terminations": ["BaO (out of BaO2), with Cr at 1.65 Å beneath it as cut", "O (out of BaO2), with Cr at 1.68 Å beneath it as cut"]}, "method": {"name": "r²SCAN on a slab", "program": "dft", "known_error": "In our r²SCAN tests on four faces of Fe and Ni, work functions were 0.25 to 1.0 eV too low, and Fe's mean surface energy matched measurement; other magnets' are untested."}, "notes": ["The slab was started in the crystal's magnetic order, and no other was tried at the face.", "The surface stress is rough: in our test on one face of a metal, it went from 0.8 to 1.9 N/m with the mesh and the thickness.", "The moments are sizes, for each element's outermost atoms, however deep those lie. Each is within a sphere whose radius is about 0.4 of its atom's shortest bond, so a change in that bond at the face changes the value by that alone.", "The cut isn't flat, but goes round some atoms.", "The cut breaks 28.1 Ba–O (2.72 to 3.31 Å) bonds per nm², for the two new faces together.", "The slab's two sides differ, so its energy and stress are their means, and any pair of numbers is in the order of the terminations.", "The slab's atoms weren't shaken in DFT, so any distortion that orders the orbitals at the face may have been missed. In our tests with a U on six faces whose ions have a choice of orbitals, shaking lowered two surface energies, by 12 and 23%.", "The slab is bare and stoichiometric. A learned potential (PET-OMat) chose its cut and starting positions, from which r²SCAN relaxed it, with its middle held. A reconstruction may have been missed, and no other thickness was tried.", "The remaining notes are on the crystal's structure and ground state.", "Without a U, r²SCAN can turn an insulating oxide or halide with moments into a metal.", "r²SCAN can give a metal moments that are too large, or that the real one lacks, and can choose the wrong order."], "caution": "Some of these results are doubtful; see the notes after them.", "structure": {"cell": {"a": 5.73, "c": 11.968}, "sites": [["Ba", "1a", 0, 0, 0], ["Ba", "2d", "1/3", "2/3", 0.2326], ["Ba", "2d", "1/3", "2/3", 0.5738], ["Cr", "1b", 0, 0, 0.5], ["Cr", "2c", 0, 0, 0.292], ["Cr", "2d", "1/3", "2/3", 0.8652], ["O", "2d", "1/3", "2/3", 0.0055], ["O", "6i", 0.1511, 0.8489, 0.3953], ["O", "6i", 0.1677, 0.8323, 0.8102]], "relaxed_in": "r²SCAN", "starting_structure": "a calculated one from the Materials Project", "slab": {"atoms": 24, "thickness_A": 12.0, "surface_cell": {"a": 5.73, "b": 5.73, "gamma": 120.0}}}, "values": {"mean_surface_energy_J_per_m2": 1.03, "work_function_eV": [1.83, 5.69], "mean_tensile_surface_stress_averaged_over_directions_N_per_m": -0.2, "outer_atoms_move_out_from_slab_middle_A": [{"O": 0.08, "Ba": -0.17}, {"O": -0.21}], "moment_within_spheres_of_topmost_atoms_μB": [{"Cr": 1.4}, {"Cr": 0.49}], "their_moment_within_spheres_in_the_crystal_μB": [{"Cr": 1.16}, {"Cr": 1.16}]}, "ground_state": {"method": "r²SCAN", "program": "dft", "energy_above_hull_meV_per_atom": 0, "magnetic_order": "ferrimagnetic", "kind_of_order_is_decided_in_this_method": false}, "notes_on_the_results": {"notes": ["Those differ slightly, which adds to the error of any difference between the runs, and can by itself fail a check.", "In r²SCAN+U (U = 1 eV on Cr) the crystal has a gap of 0.21 eV. Here it's relaxed and cut without the U, which our slabs keep only for closed shells, or for magnets with a clear gap. The slab's d or f electrons may still have settled in other orbitals than the crystal's, which isn't checked directly.", "The remaining notes are on the crystal's structure and ground state.", "The ground state's Fermi level lies about 0.1 eV below a gap of about 1.5 eV, with 1 hole between them for every 24 atoms. A functional without exact exchange, or a high symmetry, can spread out a carrier that the real crystal traps."]}, "run_times": {"this_property": ["The learned potential PET-OMat, first guess at the structure, which DFT may not use (24 atoms): 14 s on 4 vCPUs (AMD EPYC).", "The learned potential PET-OMat, screening and relaxations of candidate slabs, 5 runs: from 76 s (at most 96 atoms, 1 face) to 4.3 min (at most 96 atoms, 11 faces) on 16 vCPUs, summing to 15 min.", "r²SCAN relaxation in a fixed cell, 3 runs (72 atoms, spin-polarised, cell with vacuum): from 3.7 min (28 k-points, 7 steps) to 8.1 min (21 k-points, 7 steps) on 16 vCPUs (AMD EPYC), summing to 17 min.", "r²SCAN single point, 6 runs (spin-polarised): from 38 s (24 atoms, 600 k-points) to 9.0 min (72 atoms, 50 k-points, cell with vacuum) on 16 vCPUs (AMD EPYC), summing to 22 min.", "r²SCAN relaxation in a fixed cell (24 atoms, 49 k-points, spin-polarised, cell with vacuum, 7 steps): 4.0 min on 16 vCPUs (AMD EPYC).", "r²SCAN single point (24 atoms, 100 k-points, spin-polarised, cell with vacuum): 78 s on 16 vCPUs (AMD EPYC).", "Together these used 16 vCPU-hours.", "These runs were for 4 cuts of its faces together."]}}